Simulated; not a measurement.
{"film": "amorphous In–Ga oxide (In:Ga = 1:5)", "defect": "an oxygen vacancy", "method": "Plane-wave PAW DFT in VASP 6.6.1, with the potentials In_d, Ga_d_GW, Zn, O and H, at 450 eV, in a periodic amorphous cell of about 72 metal atoms, made self-consistent at the one k-point (¼, ¼, ¼). Each run begins with a rough one in PBEsol, which in a charged cell gives a BRMIX warning, as it starts from neutral atoms. Every run is a single point at a structure that r²SCAN relaxed in our DFT code, in a cell that a learned potential had quenched. A defect's structure is a minimum from a search about one site. It needn't be the lowest there, nor its charge the stable one. The cell has one defect for about 100 O, and a uniform background cancels any charge. Its O are matched to the perfect film's by the least movement, which also names any vacant site, and a distance from the defect is from the nearest of that site and its H. r²SCAN and LAK are meta-GGAs, and HSE06 is a screened hybrid. A quadrupole coupling, as NMR sees it, is C_Q = eQV_zz/h, where V_zz is the largest principal value in size of the electric field gradient at the nucleus, with the atoms at rest and no spin. η is that tensor's asymmetry, from 0 to 1, and near 1 the sign of C_Q means little. Q is 2.85783 for ²H, −25.58 for ¹⁷O, 772 for ¹¹⁵In, 107 for ⁷¹Ga and 122 for ⁶⁷Zn, in mb (Pyykkö, Mol. Phys. 116, 1328, 2018), the last good to 8%. The cores are frozen, so their polarisation is left out. The atoms described are any H, any hydroxyl's O, the nearest metal to any H on metal and, where electrons are trapped, the nearby metal or pair of metals whose spheres gain most s electrons in r²SCAN. Beside an H, those must also match the metals that hold the electrons in our DFT code. If that leaves no O or no metal, the most changed one is added, which is that within 4 Å whose 1s level the defect moves most, up or down. In, Ga and Zn count as bonded to O within 2.65, 2.35 and 2.5 Å, and to H within 2.45, 2.2 and 2.25, and H to O within 1.3.", "film's_making": "The film is modelled by 8 cubic, periodic and stoichiometric cells of 180 atoms, with no surface and no hydrogen of their own. A learned potential cooled each from a melt, at 10 K/ps from 1,900 to 700 K, at no pressure. r²SCAN relaxed the cells to zero pressure, though a cube keeps a shear stress of about 1 GPa, and aged them: it put a vacancy (neutral, and +2) or a proton at each O, or a hydride beside each metal atom, relaxed, undid that and relaxed again, and kept any form that was over 0.04 eV lower with no O–O or metal–metal bond. A wider search can still find lower ones. A sputtered or ALD film isn't made so, and its structure may differ.", "known_errors": "Against PySCF's r²SCAN with all electrons in 11 small molecules, the gradients at In, Ga and Zn were on average 10 to 12% too small with the usual potentials, and 2 to 4% with semicore ones, which free the next s and p shells. With either they were about 4% too small at O, and 3% too large at H. In four cells of amorphous InGaZnO₄, semicore potentials raised In's by 10%, Ga's by 9% and Zn's by 4%. No value here is corrected for that. In five defects' cells with the usual potentials, a cutoff of 600 eV or four k-points moved an element's in r²SCAN by under 1% on average. No larger cell was tried, and no second code has repeated a film.", "lab_check": "Against seven measured couplings of Zn, Ga and O in crystalline oxides and hydroxides, r²SCAN's median miss was 20%, which misses our bar of 15%, LAK's 20% and HSE06's 18%. r²SCAN's were 20 to 26% too small at three Ga, 43% at the one Zn, and up to 17% too large at three O. With semicore potentials, which we tried afterwards, its median miss was 18%. We found none at In or H, or in a film.", "series": "Quadrupole couplings: oxygen vacancies in amorphous In–Ga oxide (In:Ga = 1:5)", "cell": {"name": "cell 7, site 123", "atoms_with_no_defect": "In12 Ga60 O108", "side_Å": 12.94, "film's_density_g/cm³": 5.5}, "charge": "0", "metals_about_the_vacant_site_in_the_perfect_film": "In2Ga2", "atoms_within_4_Å_of_the_defect_or_described_below,_by_their_numbers_in_this_cell,_xyz_in_Å": "the vacant site: 0.00 0.00 0.00; Ga 15: -0.62 0.56 0.62; O 110: 1.15 1.37 0.73; Ga 44: 1.81 0.74 -0.92; In 0: -1.52 -1.18 -1.12; O 138: -0.59 -0.61 2.22; O 169: 2.39 -0.89 -0.15; O 151: 0.57 0.98 -2.32; In 1: 1.66 -1.16 1.89; O 88: -1.99 1.78 0.90; O 103: 0.14 -1.98 -2.15; Ga 59: -1.17 1.90 -2.24; O 154: -2.37 0.55 -2.12; O 108: -1.58 -2.88 0.46; O 111: -0.64 3.12 -0.95; Ga 36: -2.00 -1.90 1.96; O 162: 1.34 -3.09 0.80; Ga 64: 1.49 2.00 2.55; O 97: -3.36 -0.94 1.14; In 7: 0.93 -0.73 -3.62; Ga 49: 2.69 -2.70 -0.52; O 82: 2.03 0.37 3.25; O 119: -0.17 2.26 3.14; Ga 24: -3.39 0.88 1.71; Ga 28: -0.19 -3.96 0.03; O 142: 3.42 1.12 -1.74", "nuclei": [{"nucleus": "¹⁷O of atom 119", "is": "the most changed O within 4 Å", "neighbours_(and_how_many_O_each_metal_has)": "Ga at 1.78 Å (5 O), Ga at 1.78 Å (4 O)", "from_the_defect_Å": 3.88, "in_the_perfect_film": "Ga at 1.86 Å (4 O), Ga at 1.89 Å (4 O), Ga at 1.95 Å (5 O)", "moved_from_there_Å": 0.7, "in_the_perfect_film_in_r²SCAN": {"C_Q_MHz": 4.95, "η": 0.77}, "C_Q_MHz": {"r²SCAN": -5.48, "LAK": -5.2, "HSE06": -5.65}, "η": {"r²SCAN": 0.74, "LAK": 0.72, "HSE06": 0.75}}, {"nucleus": "⁷¹Ga of atom 15", "is": "a metal with a share of the trapped electrons", "neighbours": "O at 1.86, 1.95 and 1.97 Å; nearest metal In at 2.62 Å", "from_the_defect_Å": 1.04, "in_the_perfect_film": "O at 1.86, 1.87, 1.95, 1.96 and 1.98 Å; nearest metal Ga at 2.75 Å", "moved_from_there_Å": 1.23, "s_electrons_gained_in_r²SCAN": 0.16, "in_the_perfect_film_in_r²SCAN": {"C_Q_MHz": -16.2, "η": 0.54}, "C_Q_MHz": {"r²SCAN": -17.9, "LAK": -20.0, "HSE06": -18.8}, "η": {"r²SCAN": 0.89, "LAK": 0.82, "HSE06": 0.88}}, {"nucleus": "¹¹⁵In of atom 0", "is": "a metal with a share of the trapped electrons", "neighbours": "O at 2.11, 2.15, 2.17 and 2.32 Å; nearest metal Ga at 2.62 Å", "from_the_defect_Å": 2.23, "in_the_perfect_film": "O at 2.11, 2.12, 2.16, 2.19 and 2.20 Å; nearest metal Ga at 3.18 Å", "moved_from_there_Å": 0.08, "s_electrons_gained_in_r²SCAN": 0.12, "in_the_perfect_film_in_r²SCAN": {"C_Q_MHz": 136, "η": 0.4}, "C_Q_MHz": {"r²SCAN": -250, "LAK": -262, "HSE06": -268}, "η": {"r²SCAN": 0.79, "LAK": 0.74, "HSE06": 0.76}}], "other_atoms_within_4_Å": {"columns": "the atom (and its neighbours), its distance from the defect in Å, C_Q in MHz in the perfect film in r²SCAN, the same here in r²SCAN, LAK and HSE06, and η here in r²SCAN", "rows": ["O 110 (Ga3) 1.93 4.48 5.77 5.49 5.86 0.41", "Ga 44 (4 O, was 5 O) 2.16 12.9 21.8 21.7 22.6 0.23", "O 138 (InGa3, was InGa2) 2.38 5.30 -2.75 -2.69 -2.85 0.52", "O 169 (InGa2) 2.56 4.56 5.50 5.18 5.69 0.47", "O 151 (InGa2) 2.58 5.61 5.97 5.66 6.19 0.73", "In 1 (6 O) 2.77 211 -197 -195 -208 0.87", "O 88 (Ga3) 2.81 6.86 6.69 6.36 6.87 0.20", "O 103 (In2Ga) 2.92 4.23 4.01 3.66 4.22 0.41", "Ga 59 (4 O) 3.16 22.9 26.6 26.5 27.6 0.62", "O 154 (InGa2) 3.23 6.06 5.71 5.33 5.96 0.24", "O 108 (InGa2) 3.32 4.67 -3.73 -3.47 -3.95 0.96", "O 111 (Ga3) 3.32 5.34 6.03 5.71 6.17 0.13", "Ga 36 (4 O) 3.39 -10.8 -8.4 -8.5 -8.8 0.84", "O 162 (InGa3) 3.46 3.14 3.79 3.57 3.91 0.08", "Ga 64 (4 O) 3.57 16.6 20.8 20.8 21.6 0.81", "O 97 (Ga3) 3.67 3.10 4.39 4.14 4.58 0.69", "In 7 (5 O) 3.81 161 159 156 168 0.51", "Ga 49 (4 O) 3.84 21.9 21.2 21.3 22.2 0.93", "O 82 (In2Ga) 3.85 5.03 4.24 3.85 4.50 0.23", "Ga 24 (4 O) 3.90 -19.1 -22.7 -22.7 -23.3 0.92", "Ga 28 (4 O) 3.97 21.7 22.8 22.9 23.5 0.35", "O 142 (Ga3) 4.00 6.58 6.46 6.09 6.65 0.27"]}, "run_times": ["r²SCAN ground state, with core levels and field gradients, in VASP, 2 runs (179 to 180 atoms): 568 to 694 s each on 16 vCPUs (AMD EPYC, Intel Xeon).", "LAK ground state, with core levels and field gradients, in VASP (179 atoms): 1,175 s on 16 vCPUs (AMD EPYC).", "HSE06 ground state, with core levels and field gradients, in VASP (179 atoms): 3,756 s on 16 vCPUs (AMD EPYC)."]}